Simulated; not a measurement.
{"formula": "Zn2GaAsO6", "space_group": "C2/c", "property": "electronic permittivity and Born charges", "method": {"name": "HSE06 perturbation theory, with the ions held, on the structure from r²SCAN", "program": "dft", "known_error": "In our tests of HSE06 on 19 crystals without moments, the electronic permittivity was typically 2% from the measured one, and at worst 35% too low."}, "notes": ["The indices and the reflectance, at normal incidence, hold well below the gap and above the vibrations, and the polarisability is by Clausius and Mossotti's relation. A single permittivity is a mean over directions, and the single index and the reflectance follow from the mean electronic permittivity. The principal indices are listed lowest first, and the birefringence is their spread.", "Tensors have x along a and y in the plane of a and b, and a Born tensor is that of the atom at its site's listed position, with a row for each direction of the field. An element's sites are numbered in the structure's order.", "The structure's stability wasn't tested in HSE06.", "The remaining notes are on the crystal's structure and ground state.", "The gap in r²SCAN is typically 20 to 30% too narrow, by our tests."], "caution": "Some of these results are doubtful; see the notes after them.", "values": {"electronic_permittivity": 3.69, "refractive_index": 1.92, "principal_refractive_indices": [1.876, 1.94, 1.946], "birefringence": 0.071, "reflectance_below_the_gap": 0.099, "electronic_polarisability_Å3_per_formula_unit": 11.8, "electronic_permittivity_tensor": [[3.52, 0, -0.03], [0, 3.76, 0], [-0.03, 0, 3.78]], "born_charges_e": [{"site": "Zn", "mean": 2.26, "tensor": [[2.41, -0.01, 0.09], [0.05, 2.19, 0.08], [0.05, -0.1, 2.18]]}, {"site": "Ga", "mean": 3.13, "tensor": [[2.31, 0, -0.11], [0, 3.48, 0], [-0.22, 0, 3.61]]}, {"site": "As", "mean": 4.53, "tensor": [[4.07, 0, -0.41], [0, 4.81, 0], [-0.16, 0, 4.7]]}, {"site": "O1", "mean": -1.95, "tensor": [[-1.53, 0.3, -0.23], [0.31, -1.89, 0.01], [-0.23, -0.07, -2.42]]}, {"site": "O2", "mean": -2.16, "tensor": [[-2.2, -0.12, 0], [-0.14, -2.26, 0.12], [0.01, 0.15, -2.02]]}, {"site": "O3", "mean": -1.98, "tensor": [[-1.87, 0.57, 0.4], [0.63, -2.19, -0.07], [0.36, -0.04, -1.89]]}]}, "structure": {"cell": {"a": 9.515, "b": 8.683, "c": 5.108, "beta": 97.12}, "sites": [["Zn", "8f", 0.1846, 0.0968, 0.293], ["Ga", "4e", 0, 0.4123, 0.25], ["As", "4e", 0, 0.7642, 0.25], ["O", "8f", 0.102, 0.2611, 0.0728], ["O", "8f", 0.1066, 0.4097, 0.6214], ["O", "8f", 0.123, 0.1034, 0.6436]], "relaxed_in": "r²SCAN", "starting_structure": "a calculated one from the Alexandria database"}, "ground_state": {"method": "r²SCAN", "program": "dft", "energy_above_hull_meV_per_atom": 37, "magnetic_order": "none"}, "notes_on_the_results": {"notes": ["Those differ slightly, which adds to the error of any difference between the runs, and can by itself fail a check.", "The field's k-mesh was a little too coarse. So HSE06's response is corrected by two thirds of the change that r²SCAN shows from that mesh to a converged one, since HSE06's electronic permittivity changed by about that share in our tests. Uncorrected, the mean electronic permittivity is 3.66."]}, "run_times": {"this_property": ["HSE06 single point (20 atoms, 24 k-points): 24 s on 16 vCPUs (AMD EPYC).", "HSE06 DFPT permittivity and Born charges with their ground state (20 atoms, 24 k-points): 15 min on 16 vCPUs (Intel Xeon).", "r²SCAN DFPT permittivity and Born charges with their ground state (20 atoms, 24 k-points): 2.2 min on 16 vCPUs (Intel Xeon).", "r²SCAN DFPT permittivity and Born charges with their ground state (20 atoms, 72 k-points, further k-points of its own for the field's response): 62 s on 16 vCPUs (Intel Xeon).", "Together these used 4.9 vCPU-hours."]}}